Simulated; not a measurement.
{"formula": "RbKPb2F6", "space_group": "Amm2", "property": "relaxed structure and formation energy", "method": {"name": "r²SCAN", "program": "dft", "known_error": "On oxides and halides in our tests, it missed measured formation enthalpies by 0.07 eV per atom and volumes by 1% on average. Its competing phases and elements may have used any of our builds. Put on one zero, their energies agreed within 0.13 meV per atom in nine of ten, but about one magnetic run in fifty ended in another state."}, "notes": ["The values with spin–orbit coupling rest on a further run, with no atom moved. All the others leave it out. In our tests on four compounds of Pb, formation energies lay 0.12 eV per atom below measured enthalpies on average without the coupling, and 0.03 below with it.", "The hull is built from a list of measured and predicted phases of these elements, in the same method. Most of those were relaxed by a learned potential and then loosely by DFT, which in a few left the potential's cell as it was.", "Without spin–orbit coupling, which lowers free atoms of Tl, Pb, Bi and Po, the cohesive energy is too high.", "A label such as F1 counts that element's sites, in the structure's order.", "The formation energy is relative to bcc Rb, bcc K, fcc Pb and F₂ molecules.", "Our list of phases has no other structure of this formula, so none was compared.", "Without spin–orbit coupling, the gap in r²SCAN of a halide of Tl or Pb is typically about 10% too narrow.", "With spin–orbit coupling a gap in r²SCAN is usually too narrow, so it needn't be nearer the real one than the gap without."], "values": {"formation_energy_eV_per_atom": -2.675, "energy_above_hull_meV_per_atom": 35, "cohesive_energy_eV_per_atom": 3.93, "band_gap_eV": 3.89, "gap_is_direct": false, "least_direct_gap_eV": 4.08, "density_g_per_cm3": 5.25, "volume_Å3_per_atom": 20.66, "magnetic_order": "none", "formation_energy_with_spin_orbit_eV_per_atom": -2.607, "band_gap_with_spin_orbit_eV": 3.67, "least_direct_gap_with_spin_orbit_eV": 3.71, "dimensions_of_bonding": 3, "is_polar": true, "nearest_neighbours_Å": {"Pb–F": 2.24, "K–F": 2.62, "Rb–F": 2.82}, "neighbours": {"Rb": "8 F (6 at 2.82 to 3.04 and 2 at 3.61 Å) [4 more F at 3.76 Å]", "K": "8 F (2 at 2.62, 4 at 2.87 and 2 at 3.29 Å)", "Pb": "6 F (5 at 2.24 to 2.44 and 1 at 2.81 Å)", "F1": "2 Pb at 2.41 Å (161° apart), 2 Rb at 2.92 Å and 2 K at 3.29 Å", "F2": "2 Pb at 2.44 Å (122° apart) and 2 Rb at 2.82 Å", "F3": "2 Pb at 2.39 Å, 1 K at 2.62 Å and 2 Rb at 3.04 and 3.61 Å", "F4": "2 Pb at 2.24 and 2.81 Å and 2 K at 2.87 Å"}, "shortest_distances_of_other_pairs_Å": {"K–Pb": 3.85, "Rb–Pb": 3.96}, "lowest_mixture_of_other_formulas": [{"formula": "KPbF3", "space_group": "R-3", "share_of_atoms": 0.5, "formation_energy_eV_per_atom": -2.714, "structure_is_from": "our own calculations"}, {"formula": "RbPbF3", "space_group": "Pnma", "share_of_atoms": 0.5, "formation_energy_eV_per_atom": -2.706, "structure_is_by_analogy": true}], "energy_above_that_mixture_meV_per_atom": 35}, "structure": {"cell": {"a": 4.691, "b": 9.014, "c": 9.774}, "sites": [["Rb", "2a", 0, 0, 0], ["K", "2a", 0, 0, 0.4143], ["Pb", "4e", 0.5, 0.2367, 0.7188], ["F", "2b", 0.5, 0, 0.1778], ["F", "2b", 0.5, 0, 0.84], ["F", "4d", 0, 0.2182, 0.237], ["F", "4e", 0.5, 0.1812, 0.4355]], "relaxed_in": "r²SCAN", "before_relaxation": {"source": "a calculated one, made by putting other elements into a structure from the Materials Project or the Crystallography Open Database and relaxing it with the learned potential PET-OMat", "space_group": "Amm2", "cell": {"a": 4.83, "b": 9.432, "c": 9.483}, "sites": [["Rb", "2a", 0, 0, 0], ["K", "2a", 0, 0, 0.4325], ["Pb", "4e", 0.5, 0.2455, 0.7309], ["F", "2b", 0.5, 0, 0.178], ["F", "2b", 0.5, 0, 0.8258], ["F", "4d", 0, 0.2149, 0.2379], ["F", "4e", 0.5, 0.1747, 0.4702]]}}, "notes_on_the_results": {"notes": ["DFT reaches this structure both by itself and after a learned potential has taken the relaxation's first steps. No distortion of lower symmetry was looked for, except any that an order of spins or orbitals brings, so the crystal may be unstable against one.", "Through its 6 F, Pb shares corners with 6 Pb (Pb–F–Pb 122 to 161°). That count leaves out Rb and K.", "No moments survive from a start with parallel spins.", "The band gap is indirect, from the zone-boundary point k = (0.5, 0, 0) to the zone-boundary point k = (0, 0, 1). The least direct gap lies at the zone-boundary point k = (0.5, 0, 0). Here k is in the reciprocal axes of the conventional cell."]}, "run_times": {"relaxation_and_ground_state": ["The learned potential PET-MAD, first guess at the structure, which DFT may not use (10 atoms): 12 s on 4 vCPUs (Intel Xeon).", "r²SCAN single point, 4 runs (10 atoms): from 12 s (32 k-points) to 40 s (200 k-points) on 4 vCPUs (Intel Xeon), summing to 92 s.", "r²SCAN relaxation, 2 runs (10 atoms, 6 steps): 22 s (48 k-points) and 36 s (36 k-points) on 4 vCPUs (Intel Xeon).", "r²SCAN single point with band energies, 2 runs (10 atoms, 48 k-points): 21 s (bands at 24 k-points) and 41 s (bands at 77 k-points) on 4 vCPUs (Intel Xeon).", "r²SCAN+SOC single point with band energies (10 atoms, 32 k-points, bands at 10 k-points): 31 s on 4 vCPUs (Intel Xeon).", "r²SCAN+SOC single point with band energies (10 atoms, 32 k-points, with a search for the band edges over many further k-points): 21 s on 16 vCPUs (Intel Xeon).", "Together these used 23 vCPU-minutes."]}}